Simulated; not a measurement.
{"formula": "C7H14BrNO", "space_group": "P-1", "property": "electric field gradients and quadrupole couplings", "method": {"name": "r²SCAN+rVV10", "program": "dft", "known_error": "In our tests on 74 crystals, 83 quadrupole couplings of various elements lay typically 10% from the measured ones, and within 25% four times in five, though small ones can be far off."}, "notes": ["The gradients are for atoms at rest. Vzz is the tensor's principal value of largest size. A coupling is the size of eQVzz/h, for the isotope's tabulated quadrupole moment Q (Stone, IAEA, INDC(NDS)-0833, 2021). A site's number counts its element's sites in the structure's order.", "Our tests had no ²H, and no ¹⁴N in a molecule. Where water or a CH₃, NH₃ or NH₄ group turns, a measured coupling is an average, and can be far smaller.", "The remaining notes are on the crystal's structure and ground state.", "In a crystal of molecules, the gap in r²SCAN+rVV10 was typically 35 to 45% narrower than by G₀W₀ in our tests."], "caution": "Some of these results are doubtful; see the notes after them.", "structure": {"cell": {"a": 7.273, "b": 7.72, "c": 8.375, "alpha": 67.62, "beta": 84.84, "gamma": 88.44}, "sites": [["C", "2i", 0.1623, 0.2636, 0.4588], ["C", "2i", 0.1889, 0.1025, 0.2504], ["C", "2i", 0.2161, 0.1303, 0.9433], ["C", "2i", 0.2209, 0.4487, 0.1494], ["C", "2i", 0.2344, 0.4285, 0.4914], ["C", "2i", 0.2912, 0.6042, 0.1962], ["C", "2i", 0.2927, 0.0985, 0.09], ["H", "2i", 0.0135, 0.2725, 0.4479], ["H", "2i", 0.0406, 0.1193, 0.2378], ["H", "2i", 0.0706, 0.1635, 0.9316], ["H", "2i", 0.0721, 0.4595, 0.1369], ["H", "2i", 0.1642, 0.4341, 0.6098], ["H", "2i", 0.1961, 0.1304, 0.5597], ["H", "2i", 0.2151, 0.9764, 0.3633], ["H", "2i", 0.2632, 0.7386, 0.095], ["H", "2i", 0.2953, 0.1202, 0.8311], ["H", "2i", 0.2924, 0.4508, 0.0288], ["H", "2i", 0.3833, 0.4125, 0.5066], ["H", "2i", 0.3958, 0.25, 0.3005], ["H", "2i", 0.4412, 0.591, 0.2057], ["H", "2i", 0.4392, 0.0678, 0.0985], ["O", "2i", 0.201, 0.6017, 0.3548], ["N", "2i", 0.2521, 0.2644, 0.2906], ["Br", "2i", 0.3077, 0.7666, 0.7107]], "relaxed_in": "r²SCAN+rVV10", "starting_structure": "a measured one from the Crystallography Open Database"}, "values": {"sites": {"C1": {"Vzz_1e21_V_per_m2": 3.9, "asymmetry": 0.21}, "C2": {"Vzz_1e21_V_per_m2": 3.91, "asymmetry": 0.32}, "C3": {"Vzz_1e21_V_per_m2": 3.15, "asymmetry": 0.35}, "C4": {"Vzz_1e21_V_per_m2": 3.69, "asymmetry": 0.22}, "C5": {"Vzz_1e21_V_per_m2": 3.66, "asymmetry": 0.39}, "C6": {"Vzz_1e21_V_per_m2": 3.68, "asymmetry": 0.39}, "C7": {"Vzz_1e21_V_per_m2": 2.74, "asymmetry": 0.66}, "H1": {"Vzz_1e21_V_per_m2": 2.57, "asymmetry": 0.06, "isotope": "2H", "quadrupole_coupling_size_MHz": 0.178, "highest_NQR_line_MHz": 0.136}, "H2": {"Vzz_1e21_V_per_m2": 2.54, "asymmetry": 0.07, "isotope": "2H", "quadrupole_coupling_size_MHz": 0.176, "highest_NQR_line_MHz": 0.135}, "H3": {"Vzz_1e21_V_per_m2": 2.87, "asymmetry": 0.04, "isotope": "2H", "quadrupole_coupling_size_MHz": 0.198, "highest_NQR_line_MHz": 0.151}, "H4": {"Vzz_1e21_V_per_m2": 2.62, "asymmetry": 0.07, "isotope": "2H", "quadrupole_coupling_size_MHz": 0.181, "highest_NQR_line_MHz": 0.139}, "H5": {"Vzz_1e21_V_per_m2": 2.72, "asymmetry": 0.09, "isotope": "2H", "quadrupole_coupling_size_MHz": 0.188, "highest_NQR_line_MHz": 0.145}, "H6": {"Vzz_1e21_V_per_m2": 2.55, "asymmetry": 0.07, "isotope": "2H", "quadrupole_coupling_size_MHz": 0.176, "highest_NQR_line_MHz": 0.135}, "H7": {"Vzz_1e21_V_per_m2": 2.52, "asymmetry": 0.06, "isotope": "2H", "quadrupole_coupling_size_MHz": 0.174, "highest_NQR_line_MHz": 0.133}, "H8": {"Vzz_1e21_V_per_m2": 2.7, "asymmetry": 0.05, "isotope": "2H", "quadrupole_coupling_size_MHz": 0.186, "highest_NQR_line_MHz": 0.142}, "H9": {"Vzz_1e21_V_per_m2": 2.89, "asymmetry": 0.06, "isotope": "2H", "quadrupole_coupling_size_MHz": 0.199, "highest_NQR_line_MHz": 0.153}, "H10": {"Vzz_1e21_V_per_m2": 2.67, "asymmetry": 0.05, "isotope": "2H", "quadrupole_coupling_size_MHz": 0.185, "highest_NQR_line_MHz": 0.141}, "H11": {"Vzz_1e21_V_per_m2": 2.57, "asymmetry": 0.07, "isotope": "2H", "quadrupole_coupling_size_MHz": 0.178, "highest_NQR_line_MHz": 0.137}, "H12": {"Vzz_1e21_V_per_m2": 2.12, "asymmetry": 0.02, "isotope": "2H", "quadrupole_coupling_size_MHz": 0.147, "highest_NQR_line_MHz": 0.111}, "H13": {"Vzz_1e21_V_per_m2": 2.54, "asymmetry": 0.07, "isotope": "2H", "quadrupole_coupling_size_MHz": 0.175, "highest_NQR_line_MHz": 0.135}, "H14": {"Vzz_1e21_V_per_m2": 2.8, "asymmetry": 0.06, "isotope": "2H", "quadrupole_coupling_size_MHz": 0.194, "highest_NQR_line_MHz": 0.148}, "O": {"Vzz_1e21_V_per_m2": -19.1, "asymmetry": 0.85, "isotope": "17O", "quadrupole_coupling_size_MHz": 11.8, "highest_NQR_line_MHz": 3.2}, "N": {"Vzz_1e21_V_per_m2": -2.59, "asymmetry": 0.29, "isotope": "14N", "quadrupole_coupling_size_MHz": 1.28, "highest_NQR_line_MHz": 1.05}, "Br": {"Vzz_1e21_V_per_m2": 6.12, "asymmetry": 0.24, "Vzz_axis": "towards a neighbouring H", "isotope": "79Br", "quadrupole_coupling_size_MHz": 45.7, "highest_NQR_line_MHz": 23.1}}}, "ground_state": {"method": "r²SCAN+rVV10", "program": "dft", "energy_above_hull_meV_per_atom": 183, "magnetic_order": "none"}, "notes_on_the_results": {"notes": ["By Löwdin's projections, Br's p orbital along the axis of Vzz holds 1.84 electrons, and the two across it 1.93 each on average. These counts move charge from anions to cations, so they compare only between sites with like neighbours, and to about 0.03 electron. In our tests an imbalance of under 0.2 electron followed the gradient poorly.", "Where the asymmetry is near 1, Vzz's sign and axis say little.", "The remaining notes are on the crystal's structure and ground state.", "Its volume ends 8% smaller than in the measured structure from which it began. The calculation leaves out thermal and zero-point expansion."]}, "run_times": {"this_property": ["r²SCAN+rVV10 single point with electric field gradients (48 atoms, 96 k-points): 15 s on 16 vCPUs (AMD EPYC).", "r²SCAN+rVV10 single point (48 atoms, 96 k-points): 29 s on 16 vCPUs (AMD EPYC).", "Together these used 12 vCPU-minutes."]}}